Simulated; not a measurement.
{"formula": "Y6Ir5Au", "space_group": "Cmmm", "property": "plasma frequency and Fermi velocity", "method": {"name": "r²SCAN", "program": "The DFT code and BoltzTraP2 26.3.1", "known_error": "In our tests on 28 metals, its plasma frequencies missed the measured ones by 13% in the median and were mostly too high, most of all in the magnets Fe and FeSn, at 1.7 and 2.6 times the measured."}, "notes": ["BoltzTraP2 interpolated the bands from 380 irreducible k-points. The sums over the Fermi surface are at 300 K, without spin–orbit coupling. The plasma frequency is Drude's, unscreened. All electrons are taken to have one mean free path λ, which isn't calculated. Correlations that make electrons heavier are left out.", "These are the figures of the magnetic order that is given, and can change much with that order.", "The remaining notes are on the crystal's structure and ground state.", "The magnetic orders were compared without spin–orbit coupling, which is strong on Ir, and can change which is lowest."], "caution": "The crystal's structure or ground state is in some doubt; see the notes after the results.", "values": {"plasma_frequency_eV": 4.64, "rms_fermi_velocity_1e5_m_per_s": 6.17, "resistivity_times_mean_free_path_1e-16_ohm_m2": 15.9, "lowest_plasma_frequency_eV": 4.55, "highest_plasma_frequency_eV": 4.73, "resistivity_times_mean_free_path_along_best_axis_1e-16_ohm_m2": 15.5, "resistivity_times_mean_free_path_along_worst_axis_1e-16_ohm_m2": 16.7, "spin_polarisation_of_current_percent": 42}, "structure": {"cell": {"a": 4.878, "b": 14.633, "c": 6.872}, "sites": [["Y", "4k", 0, 0, 0.244], ["Y", "8n", 0, 0.3306, 0.2479], ["Ir", "2b", 0.5, 0, 0], ["Ir", "4i", 0, 0.1663, 0], ["Ir", "4j", 0, 0.1662, 0.5], ["Au", "2c", 0.5, 0, 0.5]], "relaxed_in": "r²SCAN", "starting_structure": "a calculated one from the Alexandria database"}, "ground_state": {"method": "r²SCAN", "program": "dft", "energy_above_hull_meV_per_atom": 13, "magnetic_order": "ferromagnetic", "kind_of_order_is_decided_in_this_method": false}, "notes_on_the_results": {"notes": ["The plasma frequency is 4.73 eV along a, 4.62 along b and 4.55 along c, with a root mean square of 4.64.", "The resistivity times λ is 15.5 × 10⁻¹⁶ Ω m² along a, 15.5 along c and 16.7 along b, with a harmonic mean of 15.9.", "The mean plasma frequency is 3.90 eV for the majority spin and 2.50 eV for the minority spin, which add in squares. In these sums the two spins have 0.20 and 0.24 states per eV and atom, with root-mean-square velocities of 7.68 and 4.52 × 10⁵ m/s. With one relaxation time, the current's spin polarisation is 42%, in favour of the majority spin.", "The remaining notes are on the crystal's structure and ground state.", "The magnetic order is undecided, since the lowest states are too close to rank with confidence. DFT often gives a metal weak moments that the real one lacks, so this one's may not be real."]}, "run_times": {"this_property": ["r²SCAN single point with band energies, 5 runs (12 atoms, 420 k-points, spin-polarised): from 16 s (bands at 70 k-points) to 83 s (bands at 320 k-points) on 16 vCPUs, summing to 3.0 min.", "BoltzTraP2, band interpolation and Boltzmann transport, 3 runs (12 atoms): from 11 s (17 bands, 168 irreducible k-points) to 13 s (18 bands, 380 irreducible k-points) on 4 vCPUs (Intel Xeon), summing to 36 s.", "Together these used 50 vCPU-minutes."]}}